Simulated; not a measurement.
{"formula": "RbErO2", "space_group": "R-3m", "property": "Seebeck coefficient against doping and temperature", "of": {"carriers": "electrons"}, "method": {"name": "Boltzmann equation at a constant relaxation time, on r²SCAN's bands with spin–orbit coupling", "program": "VASP 6.6.1 and BoltzTraP2 26.3.1", "known_error": "In our only tests with gaps over 1 eV in r²SCAN, on three oxides and TiCoSb, whose gaps reach 2.2 eV, it fell short of all 14 measured coefficients, typically by a third."}, "notes": ["The bands are VASP's, with its own PAW files, since our DFT code can't give spin–orbit coupling with the PAW files that we made to hold 4f in the core. So their gap without the coupling can differ from the ground state's.", "BoltzTraP2 interpolated the bands from 300 k-points that symmetry leaves distinct, and misses further points near the edges by about 1 meV.", "Each mass is that of one parabolic band with as many electrons and the same conductivity or Seebeck coefficient.", "The values without an axis are for grains of all orientations side by side.", "While one sign of carrier conducts, the coefficient depends on how the relaxation time changes with energy, and not on its length. The second set of values has scattering in proportion to the density of states, which in doped crystals missed measurements by more, nearly always falling short, and sometimes had the wrong sign.", "The highest power factor is sought among the dopings of 10¹⁷ to 10²¹ per cm³ that give the coefficient the carriers' own sign, and leave the Fermi level within 0.5 eV of the gap.", "Doping only moves the Fermi level in the static crystal's bands, which is crude at 10²¹ per cm³. Phonon drag and polarons are left out, and whether the crystal can be so doped or so heated isn't calculated.", "The remaining notes are on the crystal's structure and ground state.", "Er is calculated as trivalent, with its 4f electrons held in the core, so their moment and levels are left out. Its PAW file is pslibrary's, regenerated with an added f projector that was set by agreement with VASP.", "The gap in r²SCAN is usually too narrow, but the 4f levels that are left out, above all Pr's and Tb's, can really lie inside a wide gap, and make the real one narrower still."], "structure": {"cell": {"a": 3.435, "c": 19.481}, "sites": [["Rb", "3a", 0, 0, 0], ["Er", "3b", 0, 0, 0.5], ["O", "6c", 0, 0, 0.2247]], "relaxed_in": "r²SCAN", "starting_structure": "a measured one from the Crystallography Open Database"}, "values": {"net_doping_per_cm3": [1e+18, 1e+19, 1e+20, 1e+21], "seebeck_coefficient_microvolt_per_K": {"300 K": [-527, -330, -148, -39], "600 K": [-617, -419, -227, -77], "900 K": [-670, -472, -278, -111]}, "seebeck_coefficient_with_scattering_by_density_of_states_microvolt_per_K": {"300 K": [-478, -283, -113, -24], "600 K": [-570, -372, -184, -48], "900 K": [-622, -424, -231, -72]}, "seebeck_coefficient_by_axis_microvolt_per_K": {"a": {"300 K": [-526, -330, -148, -39], "600 K": [-616, -419, -227, -77], "900 K": [-670, -472, -277, -111]}, "c": {"300 K": [-527, -330, -149, -40], "600 K": [-617, -419, -227, -77], "900 K": [-671, -473, -278, -111]}}, "conductivity_over_relaxation_time_1e18_per_ohm_m_s": {"300 K": [0.049, 0.49, 4.9, 47], "600 K": [0.048, 0.48, 4.8, 46], "900 K": [0.048, 0.48, 4.8, 46]}, "conductivity_over_relaxation_time_by_axis_1e18_per_ohm_m_s": {"a": {"300 K": [0.052, 0.52, 5.2, 49], "600 K": [0.051, 0.51, 5.1, 49], "900 K": [0.05, 0.5, 5.0, 49]}, "c": {"300 K": [0.043, 0.43, 4.3, 42], "600 K": [0.043, 0.43, 4.3, 41], "900 K": [0.042, 0.42, 4.2, 41]}}, "fermi_level_above_the_conduction_band_bottom_eV": {"300 K": [-0.09, -0.03, 0.05, 0.27], "600 K": [-0.24, -0.12, 0.01, 0.26], "900 K": [-0.41, -0.23, -0.04, 0.25]}, "conductivity_mass_in_electron_masses": {"300 K": [0.57, 0.57, 0.58, 0.6], "600 K": [0.58, 0.58, 0.58, 0.61], "900 K": [0.59, 0.59, 0.59, 0.61]}, "seebeck_mass_in_electron_masses": {"300 K": [1.3, 1.3, 1.3, 1.3], "600 K": [1.3, 1.3, 1.3, 1.3], "900 K": [1.3, 1.3, 1.3, 1.4]}, "highest_power_factor_over_relaxation_time_1e10_W_per_m_K2_s": {"300 K": 11, "600 K": 30, "900 K": 57}, "doping_at_that_power_factor_per_cm3": {"300 K": 1e+20, "600 K": 4e+20, "900 K": 8e+20}, "seebeck_coefficient_at_that_power_factor_microvolt_per_K": {"300 K": -130, "600 K": -132, "900 K": -122}, "gap_of_these_bands_eV": 4.1}, "ground_state": {"method": "r²SCAN", "program": "our DFT code", "energy_above_hull_meV_per_atom": 0, "magnetic_order_without_4f_moments": "none"}, "notes_on_the_results": {"notes": ["The bands have a gap of 4.10 eV, against a gap of 4.15 eV without spin–orbit coupling. The 4f electrons of Er are held in the core. That leaves out their moments, which would scatter the carriers, and their levels, which may lie in the gap and trap them.", "Within 0.3 eV of their bottom, the conduction bands have minima at the zone-boundary point k = (0, 0.5, 1) (3 valleys). Here k is in the reciprocal axes of the conventional cell. Valleys with a barrier of under 15 meV between them count as one."]}, "run_times": {"this_property": ["VASP, r²SCAN single point, 2 runs (4 atoms): 20 s (81 k-points, light settings) and 47 s (338 k-points) on 4 vCPUs (AMD EPYC).", "VASP, r²SCAN single point with band energies (4 atoms, 196 k-points, bands at 118 k-points): 83 s on 4 vCPUs (AMD EPYC).", "VASP, r²SCAN+SOC single point with band energies, 3 runs (4 atoms, 196 k-points): from 7.0 min (bands at 66 k-points) to 18 min (bands at 177 k-points) on 4 vCPUs, summing to 34 min.", "BoltzTraP2, band interpolation and Boltzmann transport (4 atoms, 4 bands, 300 irreducible k-points): 5 s on 4 vCPUs (AMD EPYC).", "BoltzTraP2, band interpolation and search for valleys (4 atoms, 4 bands, 300 irreducible k-points): 4 s on 4 vCPUs (AMD EPYC).", "Together these used 2.4 vCPU-hours."]}}